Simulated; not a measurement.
{"formula": "Ga3O3N", "space_group": "Pm", "property": "Bader charges", "method": {"name": "r²SCAN, with Bader's analysis of the density", "program": "our DFT code", "known_error": "In our tests on over 100 crystals, our DFT code's and VASP's mean charges of an element differed by 0.01 e in the median, and by about 0.3 e at most, in perchlorates, where our DFT code's match a calculation with all the electrons."}, "notes": ["Sites are numbered by element in the order of the structure's list, and are given only where an element's atoms differ by 0.05 e or more.", "A Bader charge is not an oxidation state: in a salt it's usually smaller, and in an alloy it also counts how the atoms share the space.", "Our own script averages the atoms' charges, and gives any maximum of the density on a bond between two like atoms of a non-metal or metalloid to those atoms.", "The remaining notes are on the crystal's structure and ground state.", "The gap in r²SCAN is typically 20 to 30% too narrow, by our tests."], "caution": "The crystal's structure or ground state is in some doubt; see the notes after the results.", "structure": {"cell": {"a": 7.997, "b": 6.341, "c": 8.132, "beta": 119.36}, "sites": [["Ga", "1a", 0, 0, 0], ["Ga", "1a", 0.0713, 0, 0.6312], ["Ga", "1a", 0.4236, 0, 0.0553], ["Ga", "1b", 0.0693, 0.5, 0.6363], ["Ga", "1b", 0.4314, 0.5, 0.0562], ["Ga", "1b", 0.9988, 0.5, 0.9994], ["Ga", "2c", 0.2279, 0.2494, 0.3845], ["Ga", "2c", 0.5892, 0.2565, 0.814], ["Ga", "2c", 0.6665, 0.2565, 0.4621], ["O", "1a", 0.1624, 0, 0.8898], ["O", "1a", 0.5358, 0, 0.899], ["O", "1a", 0.8032, 0, 0.5138], ["O", "1b", 0.1658, 0.5, 0.8978], ["O", "2c", 0.158, 0.2482, 0.5826], ["O", "2c", 0.4946, 0.2449, 0.1962], ["O", "2c", 0.4975, 0.236, 0.5561], ["O", "2c", 0.8562, 0.2468, 0.8989], ["N", "1a", 0.1446, 0, 0.2557], ["N", "1b", 0.1533, 0.5, 0.2566], ["N", "1b", 0.5368, 0.5, 0.9005], ["N", "1b", 0.8054, 0.5, 0.5147]], "relaxed_in": "r²SCAN", "starting_structure": "a calculated one from the Alexandria database"}, "values": {"mean_charges_e": {"Ga": 1.88, "O": -1.33, "N": -1.66}, "charges_of_unlike_sites_e": {"Ga1": 1.87, "Ga2": 1.96, "Ga3": 1.96, "Ga4": 1.89, "Ga5": 1.89, "Ga6": 1.87, "Ga7": 1.81, "Ga8": 1.88, "Ga9": 1.88}, "mean_basin_volumes_Å3": {"Ga": 9.1, "O": 14.6, "N": 18.0}}, "ground_state": {"method": "r²SCAN", "program": "our DFT code", "energy_above_hull_meV_per_atom": 71, "magnetic_order": "none"}, "notes_on_the_results": {"notes": ["The remaining notes are on the crystal's structure and ground state.", "Another structure of this formula, one from the Materials Project in space group R-3m, lies 22 meV per atom below the crystal."]}, "run_times": {"this_property": ["Our DFT code, r²SCAN single point with Bader charges (28 atoms, 120 k-points): 44 s on 16 vCPUs (Intel Xeon)."]}}